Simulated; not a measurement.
{"formula": "BaSrCaMgSi2O8", "space_group": "P3m1", "property": "refractive index and optical absorption", "method": {"name": "r²SCAN by independent particles, moved to HSE06's gap, without excitons, local fields, phonons or spin–orbit coupling", "program": "dft", "known_error": "In our tests on 54 crystals with direct gaps over 1.2 eV, it missed the refractive index measured below the gap by 3% on average, while Abbe numbers were about a quarter too high, and absorption near the edge was often only half the measured."}, "notes": ["The onsets share the error of HSE06's gap. In our tests on 19 crystals other than halides to which it gave over 6 eV, HSE06 missed the measured gap, mostly an edge of absorption, by 0.65 eV on average, and was usually too narrow.", "The remaining notes are on the crystal's structure and ground state.", "The gap in r²SCAN is typically 20 to 30% too narrow, by our tests."], "values": {"refractive_index_at_long_wavelengths": 1.75, "electronic_permittivity": 3.06, "refractive_index_at_589_nm": 1.77, "refractive_index_at_589_nm_by_polarisation": {"across c": 1.75, "along c": 1.79}, "birefringence_at_long_wavelengths": 0.039, "birefringence_at_589_nm": 0.04, "abbe_number": 59, "onset_of_direct_absorption_at_1_per_μm_eV": 6.9, "onset_above_band_gap_eV": 0.26, "onset_of_direct_absorption_at_10_per_μm_eV": 7.36, "direct_absorption_at_589_nm_per_μm": 0, "efficiency_of_an_ideal_solar_cell_0.5_μm_thick_by_direct_absorption_percent": 0.0}, "structure": {"cell": {"a": 5.463, "c": 6.908}, "sites": [["Ba", "1a", 0, 0, 0], ["Sr", "1b", "1/3", "2/3", 0.3441], ["Ca", "1c", "2/3", "1/3", 0.6645], ["Mg", "1a", 0, 0, 0.5009], ["Si", "1b", "1/3", "2/3", 0.7739], ["Si", "1c", "2/3", "1/3", 0.2262], ["O", "1b", "1/3", "2/3", 0.0046], ["O", "1c", "2/3", "1/3", 0.9923], ["O", "3d", 0.1747, 0.8253, 0.6783], ["O", "3d", 0.8247, 0.1753, 0.3231]], "relaxed_in": "r²SCAN", "starting_structure": "a calculated one from the Materials Project"}, "ground_state": {"method": "r²SCAN", "program": "dft", "energy_above_hull_meV_per_atom": 14, "magnetic_order": "none"}, "notes_on_the_results": {"notes": ["Every transition is moved up by 0.91 eV, which makes the least direct gap 6.68 eV, as in HSE06. The band gap in HSE06 is 6.64 eV, and without phonons nothing is absorbed between the two.", "The transition across r²SCAN's least direct gap, at Γ, is forbidden or nearly so: its Kane energy 2|p|²/m is under 0.01 eV. The first transition at that point whose mean Kane energy is 1 eV or more lies 0.17 eV higher.", "Some polarisation reaches 1 per μm at 6.87 eV, and at 7.22 eV all of them do, a spread of 0.36 eV. By axis, it is first reached at 6.87 eV across c and 7.22 eV along c.", "Up to 14 eV, the mean ε₂, smoothed, has peaks of 4.5 at 9.4 eV and 3.9 at 10.4 eV."]}, "run_times": {"this_property": ["HSE06 single point with band energies (14 atoms, 36 k-points, bands at 3 k-points): 23 s on 16 vCPUs (AMD EPYC).", "r²SCAN single point with independent-particle optics, 2 runs (14 atoms, 100 k-points): 17 s (1 k-point for the optics, 43 empty bands) and 3.8 min (58 empty bands) on 4 vCPUs (AMD EPYC).", "Together these used 23 vCPU-minutes."]}}